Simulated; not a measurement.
{"formula": "Rb2CrBr2Cl2", "space_group": "Cmce", "property": "effective masses", "method": {"name": "r²SCAN+U+rVV10 without spin–orbit coupling or phonons, as the bare bands' conductivity masses, averaged over each edge's carriers at 300 K", "program": "The DFT code and BoltzTraP2 26.3.1", "known_error": "We have no test on magnets, whose masses depend strongly on the functional and the U."}, "notes": ["A carrier's mass is the harmonic mean over directions.", "The distance to the next band is the least at one k-point, among the states within 0.1 eV of the edge.", "A density-of-states mass is that of one band with both spins which would hold as many carriers.", "The moments are held in their order, which a real crystal may have lost at 300 K. Another order, even of nearly the same energy, can halve or double a heavy mass.", "These masses can depend strongly on the U, and with the same U two codes differed by a quarter in one of our tests. Real carriers in such a crystal may hop as small polarons, which are left out.", "Coordinates of k are in the reciprocal axes of the conventional cell.", "The remaining notes are on the crystal's structure and ground state.", "In our tests on five chlorides and bromides, the gap in r²SCAN with a U was up to 1.5 eV too narrow.", "r²SCAN+U+rVV10 can choose the wrong magnetic order, or give one to a crystal that really has none."], "caution": "Some of these results are doubtful; see the notes after them.", "structure": {"cell": {"a": 16.485, "b": 7.174, "c": 7.173}, "sites": [["Rb", "8d", 0.3647, 0, 0], ["Cr", "4a", 0, 0, 0], ["Br", "8d", 0.1582, 0, 0], ["Cl", "8f", 0, 0.2352, 0.2352]], "relaxed_in": "r²SCAN+U+rVV10 (U = 1 eV on Cr)", "starting_structure": "a calculated one from the Materials Project"}, "values": {"electron_mass_mₑ": 2.6, "electron_masses_by_direction_mₑ": {"along c": 1.7, "along b": 2.7, "along a": 5.2}, "electron_density_of_states_mass_mₑ": 4.6, "effective_density_of_conduction_states_at_300_K_per_cm3": 2.5e+20, "conduction_bottom_at": "near k = (0, 0.58, 0)", "distance_to_the_next_conduction_band_of_its_spin_eV": 0.0, "distance_to_the_conduction_bottom_of_the_other_spin_eV": 1.98, "hole_mass_mₑ": 1.5, "hole_masses_by_direction_mₑ": {"along b": 1.1, "along c": 1.1, "along a": 10}, "hole_density_of_states_mass_mₑ": 4.4, "effective_density_of_valence_states_at_300_K_per_cm3": 2.3e+20, "valence_top_at": "near k = (1, 0.33, 0)", "distance_to_the_next_valence_band_of_its_spin_eV": 0.08, "distance_to_the_valence_top_of_the_other_spin_eV": 2.09}, "ground_state": {"method": "r²SCAN+U+rVV10", "program": "dft", "energy_above_hull_meV_per_atom": 0, "magnetic_order": "ferromagnetic", "kind_of_order_is_decided_in_this_method": false}, "notes_on_the_results": {"notes": ["The gap of these bands, 1.27 eV, is well under HSE06's, 2.86, but HSE06 can overstate the gaps of such compounds, so either may be the nearer.", "The remaining notes are on the crystal's structure and ground state.", "An estimate puts this formula's other structure higher. It rests on a stored DFT result in the DFT code's r²SCAN+U, shifted by a fit to the scale of the DFT code's r²SCAN+U+rVV10. Only the shift depends on a structure that a learned potential relaxed.", "The magnetic order is undecided, since the lowest states are too close to rank with confidence.", "The gap depends on the order: in r²SCAN+U+rVV10 and on the same k-points, another state, with opposed spins and no net moment, has a gap that is 0.07 eV wider."]}, "run_times": {"this_property": ["r²SCAN+U+rVV10 single point with band energies, 7 runs (14 atoms, 120 k-points, spin-polarised): from 17 s (bands at 183 k-points) to 65 s (bands at 320 k-points) on 16 vCPUs, summing to 3.9 min.", "BoltzTraP2, band interpolation and Boltzmann transport (14 atoms, 4 bands, 679 irreducible k-points): 12 s on 4 vCPUs (AMD EPYC).", "Together these used 63 vCPU-minutes."]}}